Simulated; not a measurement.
{"formula": "NiCr3(PO4)4", "space_group": "Pm", "property": "infrared spectrum", "method": {"name": "r²SCAN+U (U = 2.4 eV on Ni and 1 eV on Cr), from the harmonic vibrations at Γ and the Born charges, with those charges from Berry phases, and with the electronic permittivity in HSE06", "program": "dft", "known_error": "In our tests of r²SCAN on 200 measured infrared and Raman lines of 41 crystals, half of the frequencies were within 1.6% and nine in ten within 7%, soft ones worst, but no intensity was compared with a measurement; none of those tests was on a magnet."}, "notes": ["In our tests HSE06's electronic permittivity was 5% below the measured one in MnO, and 7 to 25% below PBEsol+U's in four oxides.", "By symmetry, the optical modes are 42A′ + 27A″, seen in both Raman and infrared spectra.", "Only a few kinds of bond are examined in naming a mode's motion, so it may also stretch others.", "The lines are at their harmonic, transverse frequencies. Stability away from Γ wasn't calculated. Intensities are areas, averaged over directions and for a mole of the formula as it's written. A relative one has the largest as 100. Brackets give the direction of the field that is absorbed. Only the main shares of the kinetic energy are given.", "The remaining notes are on the crystal's structure and ground state.", "In our tests on oxides, the gap in r²SCAN with a U missed measured ones by 0.5 eV on average, and was about as often too wide as too narrow.", "r²SCAN+U can choose the wrong magnetic order, or give one to a crystal that really has none."], "caution": "Some of these results are doubtful; see the notes after them.", "values": {"infrared_active_lines": 69, "strongest_line_cm-1": 1201, "its_intensity_km_per_mol": 2700, "total_intensity_km_per_mol": 22077, "highest_polar_longitudinal_frequency_cm-1": 1302, "lines": [{"frequency_cm-1": 86, "symmetry": "A′ (⊥ b)", "relative_intensity": 0, "raman_active": true, "kinetic_energy": "O 43%, Cr 24%, P 19%"}, {"frequency_cm-1": 119, "symmetry": "A″ (∥ b)", "relative_intensity": 0, "raman_active": true, "kinetic_energy": "Cr 36%, O 35%, Ni 17%"}, {"frequency_cm-1": 157, "symmetry": "A″ (∥ b)", "relative_intensity": 0, "raman_active": true, "kinetic_energy": "O 45%, Ni 24%, P 23%"}, {"frequency_cm-1": 165, "symmetry": "A′ (⊥ b)", "relative_intensity": 0, "raman_active": true, "kinetic_energy": "O 43%, P 21%, Ni 20%"}, {"frequency_cm-1": 178, "symmetry": "A′ (⊥ b)", "relative_intensity": 1, "raman_active": true, "kinetic_energy": "Ni 60%, O 20%"}, {"frequency_cm-1": 179, "symmetry": "A″ (∥ b)", "relative_intensity": 0, "raman_active": true, "kinetic_energy": "O 92%", "motion": "turns PO₄ groups"}, {"frequency_cm-1": 190, "symmetry": "A′ (⊥ b)", "relative_intensity": 2, "raman_active": true, "kinetic_energy": "O 58%, P 26%", "motion": "shifts PO₄ groups"}, {"frequency_cm-1": 197, "symmetry": "A″ (∥ b)", "relative_intensity": 1, "raman_active": true, "kinetic_energy": "O 81%"}, {"frequency_cm-1": 199, "symmetry": "A′ (⊥ b)", "relative_intensity": 0, "raman_active": true, "kinetic_energy": "O 43%, Cr 34%, P 20%", "motion": "shifts PO₄ groups"}, {"frequency_cm-1": 211, "symmetry": "A′ (⊥ b)", "relative_intensity": 2, "raman_active": true, "kinetic_energy": "O 49%, Cr 28%, P 19%"}, {"frequency_cm-1": 216, "symmetry": "A″ (∥ b)", "relative_intensity": 0, "raman_active": true, "kinetic_energy": "O 57%, Ni 24%"}, {"frequency_cm-1": 230, "symmetry": "A′ (⊥ b)", "relative_intensity": 0, "raman_active": true, "kinetic_energy": "O 56%, Ni 21%"}, {"frequency_cm-1": 236, "symmetry": "A″ (∥ b)", "relative_intensity": 0, "raman_active": true, "kinetic_energy": "O 62%, Cr 23%, P 15%"}, {"frequency_cm-1": 249, "symmetry": "A″ (∥ b)", "relative_intensity": 8, "raman_active": true, "kinetic_energy": "O 69%, Cr 15%"}, {"frequency_cm-1": 258, "symmetry": "A″ (∥ b)", "relative_intensity": 0, "raman_active": true, "kinetic_energy": "O 74%"}, {"frequency_cm-1": 272, "symmetry": "A″ (∥ b)", "relative_intensity": 0, "raman_active": true, "kinetic_energy": "O 74%, Cr 19%"}, {"frequency_cm-1": 279, "symmetry": "A′ (⊥ b)", "relative_intensity": 1, "raman_active": true, "kinetic_energy": "O 62%, Cr 30%"}, {"frequency_cm-1": 282, "symmetry": "A″ (∥ b)", "relative_intensity": 0, "raman_active": true, "kinetic_energy": "O 57%, Cr 38%"}, {"frequency_cm-1": 298, "symmetry": "A″ (∥ b)", "relative_intensity": 2, "raman_active": true, "kinetic_energy": "O 83%", "motion": "turns PO₄ groups"}, {"frequency_cm-1": 299, "symmetry": "A′ (⊥ b)", "relative_intensity": 2, "raman_active": true, "kinetic_energy": "O 52%, Cr 34%"}, {"frequency_cm-1": 302, "symmetry": "A′ (⊥ b)", "relative_intensity": 7, "raman_active": true, "kinetic_energy": "O 47%, Cr 36%"}, {"frequency_cm-1": 308, "symmetry": "A′ (⊥ b)", "relative_intensity": 0, "raman_active": true, "kinetic_energy": "O 57%, P 19%"}, {"frequency_cm-1": 328, "symmetry": "A″ (∥ b)", "relative_intensity": 0, "raman_active": true, "kinetic_energy": "O 79%"}, {"frequency_cm-1": 332, "symmetry": "A′ (⊥ b)", "relative_intensity": 2, "raman_active": true, "kinetic_energy": "O 66%, Cr 27%"}, {"frequency_cm-1": 342, "symmetry": "A′ (⊥ b)", "relative_intensity": 1, "raman_active": true, "kinetic_energy": "O 83%", "motion": "turns PO₄ groups"}, {"frequency_cm-1": 345, "symmetry": "A″ (∥ b)", "relative_intensity": 11, "raman_active": true, "kinetic_energy": "O 88%"}, {"frequency_cm-1": 352, "symmetry": "A′ (⊥ b)", "relative_intensity": 2, "raman_active": true, "kinetic_energy": "O 55%, Cr 22%, P 18%"}, {"frequency_cm-1": 355, "symmetry": "A″ (∥ b)", "relative_intensity": 3, "raman_active": true, "kinetic_energy": "O 89%"}, {"frequency_cm-1": 377, "symmetry": "A″ (∥ b)", "relative_intensity": 2, "raman_active": true, "kinetic_energy": "O 85%"}, {"frequency_cm-1": 379, "symmetry": "A′ (⊥ b)", "relative_intensity": 2, "raman_active": true, "kinetic_energy": "O 54%, Cr 25%"}, {"frequency_cm-1": 394, "symmetry": "A′ (⊥ b)", "relative_intensity": 9, "raman_active": true, "kinetic_energy": "Cr 47%, O 41%"}, {"frequency_cm-1": 397, "symmetry": "A″ (∥ b)", "relative_intensity": 3, "raman_active": true, "kinetic_energy": "O 87%", "motion": "bends PO₄ groups"}, {"frequency_cm-1": 415, "symmetry": "A′ (⊥ b)", "relative_intensity": 2, "raman_active": true, "kinetic_energy": "Cr 49%, O 37%"}, {"frequency_cm-1": 423, "symmetry": "A″ (∥ b)", "relative_intensity": 0, "raman_active": true, "kinetic_energy": "O 81%", "motion": "bends PO₄ groups"}, {"frequency_cm-1": 431, "symmetry": "A′ (⊥ b)", "relative_intensity": 50, "raman_active": true, "kinetic_energy": "Cr 54%, O 38%", "motion": "stretches Cr–O"}, {"frequency_cm-1": 455, "symmetry": "A″ (∥ b)", "relative_intensity": 24, "raman_active": true, "kinetic_energy": "O 82%", "motion": "stretches Cr–O"}, {"frequency_cm-1": 466, "symmetry": "A″ (∥ b)", "relative_intensity": 21, "raman_active": true, "kinetic_energy": "O 89%", "motion": "bends PO₄ groups"}, {"frequency_cm-1": 496, "symmetry": "A′ (⊥ b)", "relative_intensity": 3, "raman_active": true, "kinetic_energy": "O 92%", "motion": "bends PO₄ groups"}, {"frequency_cm-1": 513, "symmetry": "A″ (∥ b)", "relative_intensity": 14, "raman_active": true, "kinetic_energy": "O 63%, P 29%", "motion": "bends PO₄ groups"}, {"frequency_cm-1": 527, "symmetry": "A′ (⊥ b)", "relative_intensity": 0, "raman_active": true, "kinetic_energy": "O 86%", "motion": "bends PO₄ groups"}, {"frequency_cm-1": 537, "symmetry": "A″ (∥ b)", "relative_intensity": 16, "raman_active": true, "kinetic_energy": "O 77%", "motion": "bends PO₄ groups"}, {"frequency_cm-1": 538, "symmetry": "A′ (⊥ b)", "relative_intensity": 9, "raman_active": true, "kinetic_energy": "O 80%, P 18%", "motion": "bends PO₄ groups"}, {"frequency_cm-1": 542, "symmetry": "A′ (⊥ b)", "relative_intensity": 15, "raman_active": true, "kinetic_energy": "O 90%", "motion": "bends PO₄ groups"}, {"frequency_cm-1": 558, "symmetry": "A″ (∥ b)", "relative_intensity": 1, "raman_active": true, "kinetic_energy": "O 75%, P 23%", "motion": "bends PO₄ groups"}, {"frequency_cm-1": 559, "symmetry": "A′ (⊥ b)", "relative_intensity": 4, "raman_active": true, "kinetic_energy": "O 75%, P 18%", "motion": "bends PO₄ groups"}, {"frequency_cm-1": 564, "symmetry": "A′ (⊥ b)", "relative_intensity": 2, "raman_active": true, "kinetic_energy": "O 73%, P 17%", "motion": "bends PO₄ groups"}, {"frequency_cm-1": 567, "symmetry": "A″ (∥ b)", "relative_intensity": 3, "raman_active": true, "kinetic_energy": "O 81%", "motion": "bends PO₄ groups"}, {"frequency_cm-1": 582, "symmetry": "A′ (⊥ b)", "relative_intensity": 4, "raman_active": true, "kinetic_energy": "O 76%, P 16%", "motion": "bends PO₄ groups"}, {"frequency_cm-1": 589, "symmetry": "A′ (⊥ b)", "relative_intensity": 2, "raman_active": true, "kinetic_energy": "O 73%, P 17%", "motion": "bends PO₄ groups"}, {"frequency_cm-1": 638, "symmetry": "A′ (⊥ b)", "relative_intensity": 31, "raman_active": true, "kinetic_energy": "O 71%, P 26%", "motion": "bends PO₄ groups"}, {"frequency_cm-1": 655, "symmetry": "A′ (⊥ b)", "relative_intensity": 8, "raman_active": true, "kinetic_energy": "O 70%, P 24%", "motion": "bends PO₄ groups"}, {"frequency_cm-1": 659, "symmetry": "A′ (⊥ b)", "relative_intensity": 14, "raman_active": true, "kinetic_energy": "O 72%, P 25%", "motion": "bends PO₄ groups"}, {"frequency_cm-1": 699, "symmetry": "A′ (⊥ b)", "relative_intensity": 9, "raman_active": true, "kinetic_energy": "O 71%, P 23%", "motion": "bends PO₄ groups"}, {"frequency_cm-1": 792, "symmetry": "A″ (∥ b)", "relative_intensity": 95, "raman_active": true, "kinetic_energy": "O 64%, P 35%", "motion": "stretches P–O antisymmetrically"}, {"frequency_cm-1": 855, "symmetry": "A′ (⊥ b)", "relative_intensity": 3, "raman_active": true, "kinetic_energy": "O 84%", "motion": "stretches P–O"}, {"frequency_cm-1": 863, "symmetry": "A″ (∥ b)", "relative_intensity": 40, "raman_active": true, "kinetic_energy": "O 63%, P 36%", "motion": "stretches P–O antisymmetrically"}, {"frequency_cm-1": 894, "symmetry": "A″ (∥ b)", "relative_intensity": 22, "raman_active": true, "kinetic_energy": "O 61%, P 38%", "motion": "stretches P–O antisymmetrically"}, {"frequency_cm-1": 911, "symmetry": "A″ (∥ b)", "relative_intensity": 3, "raman_active": true, "kinetic_energy": "O 63%, P 36%", "motion": "stretches P–O antisymmetrically"}, {"frequency_cm-1": 917, "symmetry": "A′ (⊥ b)", "relative_intensity": 9, "raman_active": true, "kinetic_energy": "O 87%", "motion": "stretches P–O"}, {"frequency_cm-1": 936, "symmetry": "A′ (⊥ b)", "relative_intensity": 7, "raman_active": true, "kinetic_energy": "O 89%", "motion": "stretches P–O"}, {"frequency_cm-1": 959, "symmetry": "A′ (⊥ b)", "relative_intensity": 2, "raman_active": true, "kinetic_energy": "O 89%", "motion": "stretches P–O"}, {"frequency_cm-1": 1061, "symmetry": "A′ (⊥ b)", "relative_intensity": 3, "raman_active": true, "kinetic_energy": "O 75%, P 25%", "motion": "stretches P–O"}, {"frequency_cm-1": 1074, "symmetry": "A′ (⊥ b)", "relative_intensity": 64, "raman_active": true, "kinetic_energy": "O 68%, P 32%", "motion": "stretches P–O antisymmetrically"}, {"frequency_cm-1": 1085, "symmetry": "A′ (⊥ b)", "relative_intensity": 32, "raman_active": true, "kinetic_energy": "O 74%, P 26%", "motion": "stretches P–O antisymmetrically"}, {"frequency_cm-1": 1094, "symmetry": "A′ (⊥ b)", "relative_intensity": 48, "raman_active": true, "kinetic_energy": "O 71%, P 29%", "motion": "stretches P–O antisymmetrically"}, {"frequency_cm-1": 1097, "symmetry": "A′ (⊥ b)", "relative_intensity": 60, "raman_active": true, "kinetic_energy": "O 61%, P 39%", "motion": "stretches P–O antisymmetrically"}, {"frequency_cm-1": 1144, "symmetry": "A′ (⊥ b)", "relative_intensity": 3, "raman_active": true, "kinetic_energy": "O 62%, P 38%", "motion": "stretches P–O antisymmetrically"}, {"frequency_cm-1": 1158, "symmetry": "A′ (⊥ b)", "relative_intensity": 26, "raman_active": true, "kinetic_energy": "O 61%, P 39%", "motion": "stretches P–O antisymmetrically"}, {"frequency_cm-1": 1201, "symmetry": "A′ (⊥ b)", "relative_intensity": 100, "raman_active": true, "kinetic_energy": "O 60%, P 40%", "motion": "stretches P–O antisymmetrically"}]}, "structure": {"cell": {"a": 4.692, "b": 5.639, "c": 9.756, "beta": 90.37}, "sites": [["Ni", "1a", 0.0305, 0, -0.0021], ["Cr", "1a", 0.4252, 0, 0.5012], ["Cr", "1b", 0.528, 0.5, 0.0453], ["Cr", "1b", 0.9223, 0.5, 0.5406], ["P", "1a", 0.5611, 0, 0.1843], ["P", "1a", 0.8638, 0, 0.6826], ["P", "1b", 0.0955, 0.5, 0.8627], ["P", "1b", 0.3586, 0.5, 0.359], ["O", "1a", 0.1809, 0, 0.6566], ["O", "1a", 0.2443, 0, 0.1679], ["O", "1a", 0.6506, 0, 0.3333], ["O", "1a", 0.7979, 0, 0.8318], ["O", "1b", 0.1462, 0.5, 0.7102], ["O", "1b", 0.2884, 0.5, 0.2074], ["O", "1b", 0.6769, 0.5, 0.3815], ["O", "1b", 0.7797, 0.5, 0.8922], ["O", "2c", 0.2574, 0.2942, 0.9389], ["O", "2c", 0.2071, 0.2897, 0.4364], ["O", "2c", 0.7047, 0.2154, 0.1058], ["O", "2c", 0.709, 0.2103, 0.6034]], "relaxed_in": "r²SCAN+U (U = 2.4 eV on Ni and 1 eV on Cr)", "starting_structure": "a calculated one from the Materials Project"}, "ground_state": {"method": "r²SCAN+U", "program": "dft", "energy_above_hull_meV_per_atom": 46, "magnetic_order": "antiferromagnetic"}, "notes_on_the_results": {"notes": ["For one entry of the Born tensor of the site P1, r²SCAN+U gives 1.31 e and HSE06 gives 4.04 e. So large a difference is rare in our runs, and either calculation's Born charges may be far off, as may any figure that rests on them.", "The second strongest line, at 792 cm⁻¹, is 95% as strong as the strongest, so a small error could make them change places.", "The Born charges, as means over directions and each element's atoms, are 2.18 for Ni, 3.46 for Cr, 3.77 for P and −1.73 for O. A line's dipole needn't follow from the mean Born charges, since their principal values run from 2.38 to 4.35 for Cr, from 0.99 to 6.84 for P and from −4.45 to −0.16 for O."]}, "run_times": {"this_property": ["r²SCAN+U finite-difference Γ-point phonons with their ground state (48 atoms, 96 k-points, spin-polarised): 5.3 h on 16 vCPUs (Intel Xeon).", "r²SCAN+U single point with Berry-phase polarisation, 89 runs (48 atoms, 112 k-points, spin-polarised): 52 s to 8.9 min each on 16 vCPUs, summing to 4.4 h.", "HSE06 single point (48 atoms, 16 k-points, spin-polarised): 40 min on 16 vCPUs (Intel Xeon).", "HSE06 DFPT permittivity and Born charges with their ground state (48 atoms, 16 k-points, further k-points of its own for the field's response, spin-polarised): 20 min on 32 vCPUs (Intel Xeon).", "Together these used 176 vCPU-hours."]}}